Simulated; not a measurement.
{"property": "hyperfine couplings of a paramagnetic defect, as ESR and ENDOR would see them", "host": "diamond", "formula": "C", "defect": "S on a site of C next to an interstitial H", "symbol": "S_C–H_i", "charge": 0, "spin_S": "1/2", "method": "Every coupling is calculated by DFT, and not measured, in the plane-wave PAW program VASP 6.6.1 (a patched build), with the tensors as in Szász, Hornos, Marsman and Gali (Phys. Rev. B 88, 075202). Each is under its method's name: the screened hybrid HSE06; DD-PBE0, an unscreened hybrid with a share of 1/ε∞ = 0.173 of exact exchange (with ε∞ from r²SCAN in our DFT code); the meta-GGA r²SCAN; or the GGA PBEsol. With less exact exchange a trapped carrier tends to spread further. The cell has 216 sites, on r²SCAN's lattice from our DFT code, with the Γ point alone, a cutoff of 400 eV and the PAW files C, H and S_GW. The starting structure and the spin came from an earlier search over sites, shapes and spins, in r²SCAN and HSE06 in our DFT code. HSE06 relaxed it at that spin, aiming at forces under 0.05 eV/Å. Each method was then made self-consistent at that one structure and spin, from HSE06's orbitals. The contact term includes VASP's perturbative term for the core's polarisation at C, which VASP finds with a GGA's potential in every method. It leaves out the frozen core's polarisation at S. The calculation is scalar-relativistic, with no spin–orbit coupling, and so has no g shift and no orbital term. It has no vibrations either. Nuclear spins, moments and abundances are from EasySpin's table, after Stone (IAEA INDC(NDS)-0658 and 0650).", "lab_check": "For nuclei other than transition-metal guests' own, the method passed its check against 73 measured couplings of 45 centres: HSE06's median error in a coupling's size was 7%, with 65 within 30%. DD-PBE0's was 7%, r²SCAN's 10% and PBEsol's 19%. HSE06's median error in 16 measured quadrupole couplings' sizes was 8%, and 58 of 71 centres had the point group of their source's model. Signs weren't checked, and many of the measured values were read from abstracts or from others' tables. Another 8 measured centres have no finished calculation.", "known_error": "In tests in HSE06 on a few centres, the largest coupling of the atom with the most spin changed by up to 7% in a cell twice as large (5 centres, in SiC, AlN, Si₃N₄ and HfO₂), by up to 3% with a higher cutoff and finer grids (9 centres), and by under 1% when relaxed further (10). In the first two of those tests, weaker couplings changed by up to 11% and 6%. All of those were at the Γ point. For five more centres in smaller cells of InGaZnO₄, In₂O₃ and ZnO, three of them at a mean-value point, the higher cutoff and finer grids changed none by over 4%. In narrower gaps the spin reaches further, and the errors are larger: for Se⁺ in Si, in PBEsol, 512 sites on a mesh changed the nearest Si's coupling by about 20%, and a weaker one by over a factor of two. Each PAW file was tested on a few small radicals or free ions, against all-electron X2C in PySCF in the same functional, with the coupling's operator by our own code. Each isotope below has VASP's error in a for the worst test with s-like spin, and for the worst with pure p or d spin, whose a comes from polarisation alone, where there was such a test. Those errors are percentages of the all-electron HSE06 value, and a positive one lies on the side away from zero. With p or d spin, much of r²SCAN's and PBEsol's difference from HSE06 in a is this error in the core's treatment, so b and the atoms' spins compare the functionals more fairly. The field gradients weren't tested in that way. Quadrupole couplings of B, Zn, Ga, Ge and In may be somewhat off. Searching 61 defects again, with three times the random moves, found a lower state at 7 of their 183 stable charges (4%).", "definitions": "Couplings are for H = S·A·I, with the state's whole spin S, and include the sign of the isotope's magnetic moment. The isotropic part a is the contact term. The axial part b is half of the dipolar principal value of largest size, so an axial tensor has a + 2b along its axis and a − b across it. At g = 2, 28.0 MHz splits a line by 1 mT. Vzz is the electric field gradient's principal value of largest size, and η is |Vxx − Vyy|/|Vzz|. In the methods other than HSE06, b and Vzz are from the principal values whose axes lie nearest to HSE06's. An atom's spin is the net spin, in electrons, of all the space that is nearer to it than to any other atom, so a vacancy's is shared among its neighbours. The parts by angular momentum are those within its PAW sphere, which misses much of a diffuse orbital and can take in some of a neighbour's. Places are in Å from the defect's middle. They and the axes are in the Cartesian frame of the primitive cell below. A small v is a vacancy.", "structure_in_HSE06": {"in_words": "One S lies on a 4-fold site of C, with 1 H at 1.28 Å and 4 C at 1.71 to 1.78 Å. One H lies between the sites, with 1 S at 1.28 Å and 9 C at 1.64 to 1.92 Å. Those two atoms are 1.28 Å apart.", "atoms_as_element_x_y_z_spin": ["S -0.35 0.38 -0.38 0.32", "H 0.35 -0.38 0.38 0.02", "C 1.28 0.48 1.42 0.01", "C 1.28 -1.42 -0.48 0.01", "C -0.56 -1.39 1.39 0.00", "C 0.43 -0.64 -1.50 0.08", "C 0.43 1.50 0.64 0.08", "C -1.55 -0.56 0.56 0.09", "C -1.47 1.36 -1.36 0.02", "C 2.15 -0.46 0.46 0.01", "C 0.35 -0.46 2.27 0.00", "C 0.35 -2.27 0.45 0.00"]}, "spin_on_all_atoms_by_element": {"HSE06": {"C": 0.67, "H": 0.02, "S": 0.32}, "DD-PBE0": {"C": 0.68, "H": 0.02, "S": 0.31}, "r²SCAN": {"C": 0.68, "H": 0.01, "S": 0.3}, "PBEsol": {"C": 0.72, "H": 0.02, "S": 0.26}}, "isotopes": {"³³S": {"I": "3/2", "γ/2π_MHz/T": 3.272, "Q_barn": -0.0678, "natural_abundance_percent": 0.76, "tests_on_radicals": {"with s-like spin": {"all_electron_a_in_HSE06_MHz": 230, "VASP's_error_percent": {"HSE06": 1, "r²SCAN": -3, "PBEsol": 3}}, "with pure p spin": {"all_electron_a_in_HSE06_MHz": 34.3, "VASP's_error_percent": {"HSE06": -1, "r²SCAN": -18, "PBEsol": 18}}, "VASP's_error_in_b_in_HSE06_percent": 0}}, "¹H": {"I": "1/2", "γ/2π_MHz/T": 42.577, "natural_abundance_percent": 99.9885, "tests_on_radicals": {"with s-like spin": {"all_electron_a_in_HSE06_MHz": 1440, "VASP's_error_percent": {"HSE06": 0, "r²SCAN": 1, "PBEsol": 0}}}}, "¹³C": {"I": "1/2", "γ/2π_MHz/T": 10.708, "natural_abundance_percent": 1.07, "tests_on_radicals": {"with s-like spin": {"all_electron_a_in_HSE06_MHz": 288, "VASP's_error_percent": {"HSE06": 1, "r²SCAN": 9, "PBEsol": 5}}, "with pure p spin": {"all_electron_a_in_HSE06_MHz": 83.2, "VASP's_error_percent": {"HSE06": 5, "r²SCAN": 40, "PBEsol": 19}}, "VASP's_error_in_b_in_HSE06_percent": 3}}}, "about_the_shells": "No symmetry was imposed on the runs. The approximate point group has those of the crystal's operations that keep the nearby atoms within 0.07 Å (0.2 Å in a flexible network, if its bonds match), and the main spins and their couplings within 15%, in HSE06 or on a mesh if one was run. Spins and tensors are averaged over it, since the supercell and its k-point often have less symmetry than the defect. Where they split like nuclei by more than that, the group found is too low. A shell is the nuclei of one element that lie about as far from the defect's middle and whose principal values match within about 5% of the largest, by symmetry or by chance. Its values are their mean, and its place, neighbours and axis are those of one of them. Only the defect's own atoms, those with the most spin and the most strongly coupled are given, and none that lies nearly as close to the defect's image in the next cell. The values are for one frozen structure, whose spin can be gathered on fewer atoms than ESR finds. A real centre that hops or tunnels between like distortions shows their average, and one on another of the host's sites may differ.", "approximate_point_group": "Cs", "shells": [{"nucleus": "³³S", "count": 1, "role": "the defect's own and the one with the most spin in HSE06", "place_Å": "-0.35 0.38 -0.38", "neighbours": "1 H at 1.28 Å and 4 C at 1.71 to 1.78 Å", "spin_on_each_atom": {"HSE06": 0.316, "DD-PBE0": 0.306, "r²SCAN": 0.303, "PBEsol": 0.263}, "spin_in_its_sphere_in_HSE06": {"s": 0.02, "p": 0.13, "d": 0.109}, "isotropic_a_MHz": {"HSE06": 92.3, "DD-PBE0": 85.8, "r²SCAN": 87.4, "PBEsol": 73.3}, "axial_b_MHz": {"HSE06": 26.1, "DD-PBE0": 25.2, "r²SCAN": 25.5, "PBEsol": 21.3}, "principal_values_in_HSE06_MHz": [145, 67.7, 64.8], "axis_of_b_in_HSE06": "0.73 0.48 -0.48", "quadrupole_coupling_eQVzz/h_MHz": {"HSE06": -9.44, "DD-PBE0": -9.3, "r²SCAN": -8.98, "PBEsol": -8.72}, "η_in_HSE06": 0.71}, {"nucleus": "¹H", "count": 1, "role": "the defect's own", "place_Å": "0.35 -0.38 0.38", "from_the_nearest_atom_with_the_most_spin_Å": 1.28, "neighbours": "1 S at 1.28 Å", "spin_on_each_atom": {"HSE06": 0.017, "DD-PBE0": 0.017, "r²SCAN": 0.015, "PBEsol": 0.016}, "spin_in_its_sphere_in_HSE06": {"s": -0.002}, "isotropic_a_MHz": {"HSE06": -7.26, "DD-PBE0": -6.27, "r²SCAN": -4.92, "PBEsol": -3.12}, "axial_b_MHz": {"HSE06": 5.52, "DD-PBE0": 5.28, "r²SCAN": 5.22, "PBEsol": 4.42}, "principal_values_in_HSE06_MHz": [-14.3, -11.3, 3.77], "axis_of_b_in_HSE06": "0.14 -0.70 0.70"}, {"nucleus": "¹³C", "count": 1, "place_Å": "-1.55 -0.56 0.56", "from_the_nearest_atom_with_the_most_spin_Å": 1.78, "neighbours": "3 C at 1.51 to 1.54 Å and 1 S at 1.78 Å", "spin_on_each_atom": {"HSE06": 0.089, "DD-PBE0": 0.086, "r²SCAN": 0.085, "PBEsol": 0.075}, "spin_in_its_sphere_in_HSE06": {"s": 0.02, "p": 0.053}, "isotropic_a_MHz": {"HSE06": 147, "DD-PBE0": 144, "r²SCAN": 148, "PBEsol": 134}, "core's_part_of_a_in_HSE06_MHz": -8.55, "axial_b_MHz": {"HSE06": 9.81, "DD-PBE0": 9.49, "r²SCAN": 9.37, "PBEsol": 8.0}, "principal_values_in_HSE06_MHz": [167, 138, 137], "axis_of_b_in_HSE06": "0.58 0.58 -0.58"}, {"nucleus": "¹³C", "count": 2, "place_Å": "0.43 -0.64 -1.50", "from_the_nearest_atom_with_the_most_spin_Å": 1.71, "neighbours": "3 C at 1.47 to 1.55 Å and 1 S at 1.71 Å", "spin_on_each_atom": {"HSE06": 0.081, "DD-PBE0": 0.079, "r²SCAN": 0.073, "PBEsol": 0.069}, "spin_in_its_sphere_in_HSE06": {"s": 0.009, "p": 0.032}, "isotropic_a_MHz": {"HSE06": 65.2, "DD-PBE0": 62.0, "r²SCAN": 64.4, "PBEsol": 52.5}, "core's_part_of_a_in_HSE06_MHz": -6.12, "axial_b_MHz": {"HSE06": 7.47, "DD-PBE0": 7.2, "r²SCAN": 6.85, "PBEsol": 6.09}, "principal_values_in_HSE06_MHz": [80.1, 58.8, 56.6], "axis_of_b_in_HSE06": "-0.55 0.67 0.50"}, {"nucleus": "¹³C", "count": 2, "place_Å": "1.27 0.38 -2.25", "from_the_nearest_atom_with_the_most_spin_Å": 2.48, "neighbours": "4 C at 1.52 to 1.57 Å", "spin_on_each_atom": {"HSE06": 0.028, "DD-PBE0": 0.027, "r²SCAN": 0.026, "PBEsol": 0.026}, "spin_in_its_sphere_in_HSE06": {"s": 0.008, "p": 0.003}, "isotropic_a_MHz": {"HSE06": 62.7, "DD-PBE0": 62.7, "r²SCAN": 63.8, "PBEsol": 62.0}, "core's_part_of_a_in_HSE06_MHz": 1.24, "axial_b_MHz": {"HSE06": 1.13, "DD-PBE0": 1.07, "r²SCAN": 0.99, "PBEsol": 0.85}, "principal_values_in_HSE06_MHz": [65.0, 61.9, 61.2], "axis_of_b_in_HSE06": "-0.45 -0.40 0.80"}, {"nucleus": "¹³C", "count": 2, "place_Å": "-1.42 3.11 0.49", "from_the_nearest_atom_with_the_most_spin_Å": 3.06, "neighbours": "4 C at 1.53 to 1.56 Å", "spin_on_each_atom": {"HSE06": 0.009, "DD-PBE0": 0.009, "r²SCAN": 0.009, "PBEsol": 0.01}, "spin_in_its_sphere_in_HSE06": {"s": 0.005, "p": 0.003}, "isotropic_a_MHz": {"HSE06": 36.6, "DD-PBE0": 37.9, "r²SCAN": 39.1, "PBEsol": 42.9}, "core's_part_of_a_in_HSE06_MHz": 0.47, "axial_b_MHz": {"HSE06": 0.77, "DD-PBE0": 0.76, "r²SCAN": 0.79, "PBEsol": 0.72}, "principal_values_in_HSE06_MHz": [38.2, 36.0, 35.7], "axis_of_b_in_HSE06": "-0.38 0.91 0.17"}, {"nucleus": "¹³C", "count": 1, "place_Å": "2.15 -0.46 0.46", "from_the_nearest_atom_with_the_most_spin_Å": 2.77, "neighbours": "4 C at 1.52 to 1.60 Å", "spin_on_each_atom": {"HSE06": 0.01, "DD-PBE0": 0.01, "r²SCAN": 0.011, "PBEsol": 0.012}, "spin_in_its_sphere_in_HSE06": {"s": 0.002, "p": 0.003}, "isotropic_a_MHz": {"HSE06": 18.5, "DD-PBE0": 19.6, "r²SCAN": 20.6, "PBEsol": 22.8}, "core's_part_of_a_in_HSE06_MHz": -0.05, "axial_b_MHz": {"HSE06": 1.25, "DD-PBE0": 1.26, "r²SCAN": 1.39, "PBEsol": 1.25}, "principal_values_in_HSE06_MHz": [21.0, 17.6, 17.0], "axis_of_b_in_HSE06": "0.83 -0.39 0.39"}, {"nucleus": "¹³C", "count": 1, "place_Å": "2.13 1.30 -1.30", "from_the_nearest_atom_with_the_most_spin_Å": 2.8, "neighbours": "4 C at 1.54 to 1.57 Å", "spin_on_each_atom": {"HSE06": 0.011, "DD-PBE0": 0.011, "r²SCAN": 0.01, "PBEsol": 0.011}, "spin_in_its_sphere_in_HSE06": {"s": 0.002, "p": -0.002}, "isotropic_a_MHz": {"HSE06": 18.4, "DD-PBE0": 19.0, "r²SCAN": 19.0, "PBEsol": 21.2}, "core's_part_of_a_in_HSE06_MHz": 0.98, "axial_b_MHz": {"HSE06": 0.59, "DD-PBE0": 0.56, "r²SCAN": 0.53, "PBEsol": 0.48}, "principal_values_in_HSE06_MHz": [19.5, 18.3, 17.3]}], "agreement_between_methods": {"about": "Each is against HSE06. The overlap is 1 − Σ|s − s′|/Σ(|s| + |s′|) over all atoms, and is 1 where their spins are the same. The counts and the mean are over the shells above that have a principal value of 5 MHz or more in HSE06, and the mean is of the changes' sizes, in the principal value whose axis lies nearest to that of HSE06's largest.", "DD-PBE0": {"overlap_of_the_atoms'_spins": 0.98, "shells_with_the_same_sign_of_a": "8 of 8", "same_strongest_shell": true, "mean_change_in_the_largest_principal_value_percent": 4}, "r²SCAN": {"overlap_of_the_atoms'_spins": 0.96, "shells_with_the_same_sign_of_a": "8 of 8", "same_strongest_shell": true, "mean_change_in_the_largest_principal_value_percent": 6}, "PBEsol": {"overlap_of_the_atoms'_spins": 0.9, "shells_with_the_same_sign_of_a": "8 of 8", "same_strongest_shell": true, "mean_change_in_the_largest_principal_value_percent": 17}}, "host_crystal": {"space_group": "Fd-3m", "primitive_cell_Å": ["0.0000 1.7799 -1.7799", "-1.7799 -1.7799 0.0000", "0.0000 1.7799 1.7799"], "supercell_matrix": [[-3, 0, 3], [-3, 0, -3], [-3, -6, -3]], "nearest_image_Å": 10.7}, "run_times": ["a rough start in PBEsol or PBEsol+U, an HSE06 relaxation, and the couplings in HSE06 and then in the three other methods, in VASP (217 atoms): 1,675 s on 16 vCPUs (Intel Xeon)."]}